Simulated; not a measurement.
{"formula": "La4N2S", "space_group": "C2/m", "property": "Bader charges", "method": {"name": "r²SCAN, with Bader's analysis of the density", "program": "our DFT code", "known_error": "In our tests on over 100 crystals, our DFT code's and VASP's mean charges of an element differed by 0.01 e in the median, and by about 0.3 e at most, in perchlorates, where our DFT code's match a calculation with all the electrons."}, "notes": ["Sites are numbered by element in the order of the structure's list, and are given only where an element's atoms differ by 0.05 e or more.", "A Bader charge is not an oxidation state: in a salt it's usually smaller, and in an alloy it also counts how the atoms share the space.", "Our own script averages the atoms' charges, and gives any maximum of the density on a bond between two like atoms of a non-metal or metalloid to those atoms.", "Electrons between the atoms, as in an electride, count as an atom's unless the density has a maximum there."], "structure": {"cell": {"a": 15.113, "b": 3.722, "c": 6.572, "beta": 114.14}, "sites": [["La", "4i", 0.1499, 0, 0.819], ["La", "4i", 0.3555, 0, 0.6869], ["N", "4i", 0.2524, 0, 0.2672], ["S", "2a", 0, 0, 0]], "relaxed_in": "r²SCAN", "starting_structure": "a calculated one from the Alexandria database"}, "values": {"mean_charges_e": {"La": 1.28, "N": -1.82, "S": -1.45}, "charges_of_unlike_sites_e": {"La1": 1.15, "La2": 1.4}, "mean_basin_volumes_Å3": {"La": 27.2, "N": 15.7, "S": 28.4}}, "ground_state": {"method": "r²SCAN", "program": "our DFT code", "energy_above_hull_meV_per_atom": 72, "magnetic_order": "none"}, "run_times": {"this_property": ["Our DFT code, r²SCAN single point with Bader charges (7 atoms, 588 k-points): 11 s on 16 vCPUs (AMD EPYC)."]}}